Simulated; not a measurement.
{"formula": "CeYO2Br2", "space_group": "P4mm", "property": "effective masses", "method": {"name": "r²SCAN+rVV10 without spin–orbit coupling or phonons, as the bare bands' conductivity masses, averaged over each edge's carriers at 300 K", "program": "The DFT code and BoltzTraP2 26.3.1", "known_error": "We have no test on magnets or on bands as narrow as its holes', whose masses depend strongly on the functional, and whose real carriers often hop as small polarons."}, "notes": ["A carrier's mass is the harmonic mean over directions.", "The distance to the next band is the least at one k-point, among the states within 0.1 eV of the edge.", "The moments are held in their order, which a real crystal may have lost at 300 K. Another order, even of nearly the same energy, can halve or double a heavy mass.", "Values are capped at 50 mₑ. A heavier mass is only rough, and the interpolation's noise can make it far too light.", "The remaining notes are on the crystal's structure and ground state.", "r²SCAN leaves the 4f electron of trivalent Ce at the Fermi level, which can make an insulator a metal. A partly filled 4f shell has several states in r²SCAN, and a calculation can end in one that is up to 0.1 eV per atom above the lowest.", "Beside the open 4f shell of trivalent Ce, Eu or Yb, the gap in r²SCAN+rVV10 usually opens at the 4f levels, and was 4 to 8 times too narrow in our tests on five oxides.", "r²SCAN+rVV10 can choose the wrong magnetic order, or give one to a crystal that really has none."], "caution": "Some of these results are doubtful; see the notes after them.", "values": {"electron_mass_mₑ": 2.5, "electron_masses_by_direction_mₑ": {"in the ab plane": 1.7, "along c": "over 50"}, "electron_density_of_states_mass_mₑ": 3.2, "effective_density_of_conduction_states_at_300_K_per_cm3": 1.4e+20, "distance_to_the_next_conduction_band_of_its_spin_eV": 0.18, "hole_mass_mₑ": "over 50", "hole_masses_by_direction_mₑ": {"in the ab plane": "over 50", "along c": "over 50"}, "hole_density_of_states_mass_mₑ": 28, "effective_density_of_valence_states_at_300_K_per_cm3": 3.7e+21, "distance_to_the_next_valence_band_of_its_spin_eV": "over 3"}, "structure": {"cell": {"a": 3.949, "c": 7.898}, "sites": [["Ce", "1a", 0, 0, 0], ["Y", "1b", 0.5, 0.5, 0.2943], ["O", "2c", 0.5, 0, 0.1585], ["Br", "1a", 0, 0, 0.4973], ["Br", "1b", 0.5, 0.5, 0.8031]], "relaxed_in": "r²SCAN+rVV10", "starting_structure": "a calculated one from the Open Quantum Materials Database"}, "ground_state": {"method": "r²SCAN+rVV10", "program": "dft", "energy_above_hull_meV_per_atom": 20, "magnetic_order": "antiferromagnetic", "kind_of_order_is_decided_in_this_method": false}, "notes_on_the_results": {"notes": ["Electrons: 1.71 mₑ in the ab plane and 69 along c, with a harmonic mean of 2.54. Their density-of-states mass, with all bands and valleys, is 3.20 mₑ. At the edge's own wavevector, the next band of its spin lies 0.30 eV higher. Among the states within 0.1 eV of the edge, that vertical distance falls to about 0.18 eV.", "Holes: 95 mₑ in the ab plane and 11000 along c, with a harmonic mean of 140. Their density-of-states mass, with all bands and valleys, is 27.7 mₑ. At the edge's own wavevector, the next band of its spin lies 3.50 eV lower. Among the states within 0.1 eV of the edge, that vertical distance falls to about 3.05 eV.", "The gap of these bands, 0.74 eV, is well under HSE06's, 3.51, so their edges may be other states than the real ones, or have other shapes.", "The conduction band may be cerium's 4f, which r²SCAN misplaces.", "The magnetic cell is twice as large as the crystal's primitive cell. That folds the bands, so the next band can be the same one, brought from another wavevector.", "The remaining notes are on the crystal's structure and ground state.", "The magnetic order is undecided, since the lowest states are too close to rank with confidence.", "The gap depends on the order: in r²SCAN+rVV10 and on the same k-points, another state, with a net moment of 1.0 μB per formula unit, has a gap that is 0.23 eV narrower."]}, "run_times": {"this_property": ["r²SCAN+rVV10 single point with band energies, 6 runs (12 atoms, 147 k-points, spin-polarised): from 30 s (bands at 1 k-point) to 2.2 min (bands at 320 k-points) on 16 vCPUs, summing to 6.1 min.", "BoltzTraP2, band interpolation and Boltzmann transport (12 atoms, 8 bands, 238 irreducible k-points): 6 s on 4 vCPUs (AMD EPYC).", "Together these used 98 vCPU-minutes."]}}